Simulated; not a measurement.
{"series": "Core levels after a step on α-cristobalite SiO₂(101) with 4.9 single silanols per nm²: M(acac)₂ binds at O–H and loses acac as Hacac", "what_changes": "the central atom M", "about": "These values are gathered from the members' own records, and the series may have further members that aren't given here. A pair of members is compared in the methods that have both. The methods disagree on it if two put it in opposite orders, each by more than any stated margin, and it's otherwise too close to tell if one is within that margin. Signs are counted likewise. A percentage is null where the mean size is within the margin. Agreement between methods doesn't show that they're right.", "quantities": [{"quantity": "O 1s binding energy from the clean face's vacuum level, in eV", "methods_and_checks": ["Plane-wave PAW DFT in VASP 6.6.1, as the difference of total energies with and without a core hole, corrected on a surface for the hole's periodic images. Each functional takes the same structure, which r²SCAN+rVV10 in our DFT code relaxed, mostly from a learned potential's proposal. Each element's binding energies are tied to one measured line, so the functionals' agreement on their size shows little, and it's their changes between members that test them. The runs have a frozen core, and on our test molecules r²SCAN's 2p shifts of Al, Si, P and S were on average 6 to 7% larger than all-electron PySCF's, by up to 0.6 eV, and some metals' were off by as large a share or more. A small shift whose initial- and final-state parts nearly cancel can be off by a larger one. A member with unlike atoms of an element gives the sort that its note names. Unless the quantity names an element, that atom can be of another element from one member to the next, as the one that binds comes first. Outside metals each face has its own zero, its vacuum level, so a change of binding energy between faces includes that of their potentials, and spectra wouldn't show it as it stands. Members can differ in their site and coverage, and their own records have the known errors."], "members": [{"member": "Cu", "note": "1s of O in C5H7CuO2, bonded to C and Cu; its sort is unchecked against measurements", "r²SCAN": 537.93, "HSE06": 537.93, "PBEsol": 537.96}, {"member": "Ni", "note": "1s of O in C5H7NiO2, bonded to C and Ni; its sort is unchecked against measurements", "r²SCAN": 537.55, "HSE06": 537.53, "PBEsol": 537.56}], "agreement": {"margin": 0.1, "all methods": {"on_each_member's_sign": {"agree": 2, "disagree": 0}, "on_each_pair's_order": {"agree": 1, "disagree": 0}}, "HSE06 against r²SCAN": {"on_each_member's_sign": {"agree": 2, "disagree": 0}, "on_each_pair's_order": {"agree": 1, "disagree": 0}, "mean_difference": -0.01, "mean_absolute_difference_as_percent_of_the_mean_size": 0.0, "mean_absolute_difference_in_changes_between_members_as_percent_of_their_mean_size": 5.3}, "PBEsol against r²SCAN": {"on_each_member's_sign": {"agree": 2, "disagree": 0}, "on_each_pair's_order": {"agree": 1, "disagree": 0}, "mean_difference": 0.02, "mean_absolute_difference_as_percent_of_the_mean_size": 0.0, "mean_absolute_difference_in_changes_between_members_as_percent_of_their_mean_size": 5.3}}}, {"quantity": "C 1s binding energy from the clean face's vacuum level, in eV", "methods_and_checks": ["Plane-wave PAW DFT in VASP 6.6.1, as the difference of total energies with and without a core hole, corrected on a surface for the hole's periodic images. Each functional takes the same structure, which r²SCAN+rVV10 in our DFT code relaxed, mostly from a learned potential's proposal. Each element's binding energies are tied to one measured line, so the functionals' agreement on their size shows little, and it's their changes between members that test them. The runs have a frozen core, and on our test molecules r²SCAN's 2p shifts of Al, Si, P and S were on average 6 to 7% larger than all-electron PySCF's, by up to 0.6 eV, and some metals' were off by as large a share or more. A small shift whose initial- and final-state parts nearly cancel can be off by a larger one. A member with unlike atoms of an element gives the sort that its note names. Unless the quantity names an element, that atom can be of another element from one member to the next, as the one that binds comes first. Outside metals each face has its own zero, its vacuum level, so a change of binding energy between faces includes that of their potentials, and spectra wouldn't show it as it stands. Members can differ in their site and coverage, and their own records have the known errors."], "members": [{"member": "Cu", "note": "1s of C in C5H7CuO2, bonded to O and 2 C; its sort is unchecked against measurements", "r²SCAN": 292.92, "HSE06": 293.16, "PBEsol": 292.82}, {"member": "Ni", "note": "1s of C in C5H7NiO2, bonded to O and 2 C; its sort is unchecked against measurements", "r²SCAN": 292.69, "HSE06": 292.98, "PBEsol": 292.5}], "agreement": {"margin": 0.1, "all methods": {"on_each_member's_sign": {"agree": 2, "disagree": 0}, "on_each_pair's_order": {"agree": 1, "disagree": 0}}, "HSE06 against r²SCAN": {"on_each_member's_sign": {"agree": 2, "disagree": 0}, "on_each_pair's_order": {"agree": 1, "disagree": 0}, "mean_difference": 0.265, "mean_absolute_difference_as_percent_of_the_mean_size": 0.1, "mean_absolute_difference_in_changes_between_members_as_percent_of_their_mean_size": 21.7}, "PBEsol against r²SCAN": {"on_each_member's_sign": {"agree": 2, "disagree": 0}, "on_each_pair's_order": {"agree": 1, "disagree": 0}, "mean_difference": -0.145, "mean_absolute_difference_as_percent_of_the_mean_size": 0.0, "mean_absolute_difference_in_changes_between_members_as_percent_of_their_mean_size": 39.1}}}, {"quantity": "shift from the substrate's own line, of a surface atom that the species has changed, in eV", "methods_and_checks": ["Plane-wave PAW DFT in VASP 6.6.1, as the difference of total energies with and without a core hole, corrected on a surface for the hole's periodic images. Each functional takes the same structure, which r²SCAN+rVV10 in our DFT code relaxed, mostly from a learned potential's proposal. Each element's binding energies are tied to one measured line, so the functionals' agreement on their size shows little, and it's their changes between members that test them. The runs have a frozen core, and on our test molecules r²SCAN's 2p shifts of Al, Si, P and S were on average 6 to 7% larger than all-electron PySCF's, by up to 0.6 eV, and some metals' were off by as large a share or more. A small shift whose initial- and final-state parts nearly cancel can be off by a larger one. A member with unlike atoms of an element gives the sort that its note names. Unless the quantity names an element, that atom can be of another element from one member to the next, as the one that binds comes first. Outside metals each face has its own zero, its vacuum level, so a change of binding energy between faces includes that of their potentials, and spectra wouldn't show it as it stands. Members can differ in their site and coverage, and their own records have the known errors."], "members": [{"member": "Cu", "note": "1s of surface O bonded to Si, and to Cu of the species; its sort is unchecked against measurements", "r²SCAN": -1.9, "HSE06": -1.82, "PBEsol": -1.82}, {"member": "Ni", "note": "1s of surface O bonded to Si, and to Ni of the species; its sort is unchecked against measurements", "r²SCAN": -2.04, "HSE06": -2.0, "PBEsol": -2.01}], "agreement": {"margin": 0.1, "all methods": {"on_each_member's_sign": {"agree": 2, "disagree": 0}, "on_each_pair's_order": {"agree": 1, "disagree": 0}}, "HSE06 against r²SCAN": {"on_each_member's_sign": {"agree": 2, "disagree": 0}, "on_each_pair's_order": {"agree": 1, "disagree": 0}, "mean_difference": 0.06, "mean_absolute_difference_as_percent_of_the_mean_size": 3.0, "mean_absolute_difference_in_changes_between_members_as_percent_of_their_mean_size": 28.6}, "PBEsol against r²SCAN": {"on_each_member's_sign": {"agree": 2, "disagree": 0}, "on_each_pair's_order": {"agree": 1, "disagree": 0}, "mean_difference": 0.055, "mean_absolute_difference_as_percent_of_the_mean_size": 2.8, "mean_absolute_difference_in_changes_between_members_as_percent_of_their_mean_size": 35.7}}}]}